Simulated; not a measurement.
{"formula": "CuCrO2", "space_group": "R-3m", "property": "relaxed structure and ground state", "method": {"name": "vdW-DF2", "program": "VASP 6.6.1", "in_general": "The crystal is relaxed with density functional theory in VASP, a plane-wave PAW code, using vdW-DF2, a nonlocal van der Waals functional, with spin. DFT starts from a learned potential's guess (PET-MAD or PET-OMat) where that lies near the starting structure, and from the starting structure too where the guess goes far. A few collinear magnetic orders are tried wherever a moment survives, and the relaxation keeps the starting symmetry unless such an order lowers it. All this is at 0 K, for perfectly ordered crystals, without zero-point energy, spin–orbit coupling or a Hubbard U. VASP gives the energies, forces and stresses, and our own optimiser moves the atoms and the cell, with the stress corrected for the finite cutoff.", "caveats": ["This functional's exchange is a GGA's, which makes a magnetic insulator's gap far too narrow, or closes it. In our test rev-vdW-DF2 gave NiCl₂ 1.0 eV, where HSE06 gave 4.2."]}, "notes": ["This functional's exchange is a GGA's, which makes a magnetic insulator's gap far too narrow, or closes it. In our test rev-vdW-DF2 gave NiCl₂ 1.0 eV, where HSE06 gave 4.2."], "caution": "Some of these results are doubtful; see the notes after them.", "values": {"volume_Å3_per_atom": 11.81, "density_g_per_cm3": 5.19, "formation_energy_eV_per_atom": -1.769, "band_gap_eV": 1.52, "least_direct_gap_eV": 1.74, "magnetic_order": "antiferromagnetic", "net_spin_moment_μB_per_formula_unit": 0.0, "largest_atomic_spin_moment_μB": 2.4}, "structure": {"cell": {"a": 3.054, "c": 17.542}, "sites": [["Cu", "3a", 0, 0, 0], ["Cr", "3b", 0, 0, 0.5], ["O", "6c", 0, 0, 0.108]], "relaxed_in": "vdW-DF2", "starting_structure": "a measured one from the Crystallography Open Database", "before_relaxation": {"space_group": "R-3m", "cell": {"a": 2.973, "c": 17.1}, "sites": [["Cu", "3a", 0, 0, 0], ["Cr", "3b", 0, 0, 0.5], ["O", "6c", 0, 0, 0.1079]]}}, "measured": ["Measured at an unlisted temperature: a = 2.973 Å and c = 17.100 Å (Zeitschrift für Kristallographie 211, 482, 1996; COD 8104066). The relaxed volume is 8.2% larger. In the measured cell, the relaxed fractional coordinates put every atom within 0.01 Å of its measured place."], "notes_on_the_results": {"notes": ["Relaxed CuCrO₂: space group R-3m, 4 atoms in the primitive cell, 11.81 Å³ per atom, 5.19 g/cm³", "Neighbours: Cu has 2 O at 1.90 Å (180° apart). Cr has 6 O at 2.04 Å [CrO₆ octahedron, angles 83 to 97°]. O has 1 Cu at 1.90 Å and 3 Cr at 2.04 Å. The shortest Cu–Cu distance is 3.05 Å, Cr–Cr 3.05 Å and Cu–Cr 3.41 Å.", "Formation energy: −1.769 eV per atom, from fcc Cu (space group Fm-3m), antiferromagnetic bcc Cr (space group Im-3m) and O₂ molecules.", "Magnetism: antiferromagnetic, with no net moment. Spins are opposed in 2/3 of the Cr–Cr pairs at 3.05 Å. The spins form (110) layers 1.5 Å apart, two up and two down. The moments within atomic spheres, whose radii are about 0.4 of each atom's shortest bond and so grow with it, are Cr ±2.40 μB.", "This is the lowest state found from ten collinear starts. On the structure relaxed from parallel spins, rougher runs with fewer k-points give the states these energies in meV per Cr, by the share of Cr–Cr pairs that are opposed: this order (2/3 at 3.08 Å, 1/3 at 5.33 Å and 1/3 at 6.07 Å), −18.3; 2/3 at 3.08 Å, 1/3 at 5.33 Å and 2/3 at 6.07 Å, −18.1; 2/3 at 3.08 Å, 1/3 at 5.33 Å and half at 6.07 Å, −18.0; 2/3 at 3.08 Å, 2/3 at 5.33 Å and half at 6.07 Å, −16.4; parallel, 0. With each relaxed and with the full k-points, this state lies 25 meV per Cr below parallel spins. The list leaves out further states, from −15.8 up.", "By our own fit to the orders' energies, the Cr–Cr pairs at 3.08 Å favour opposed spins, yet this order has 1/3 of them parallel. So a non-collinear order, which this search leaves out, is likely to be lower on the undistorted crystal, although this order's distortion can make up for that.", "This order strains the crystal by up to 0.4% and shifts atoms by up to 0.02 Å, which is averaged out in the structure above.", "Band gap (vdW-DF2): 1.52 eV, indirect. The least direct gap is 1.74 eV. That is in the zone of the magnetic cell, which is 4 times as large as the crystal's primitive cell and folds its bands."]}, "run_times": {"this_calculation": ["VASP, vdW-DF2 single point, 11 runs: from 14 s (4 atoms, 100 k-points, light settings) to 2.8 min (8 atoms, 256 k-points, spin-polarised) on 16 vCPUs, summing to 7.8 min.", "VASP, vdW-DF2 single point, 7 runs (16 atoms, spin-polarised): from 77 s (64 k-points, light settings) to 3.6 min (128 k-points) on 32 vCPUs, summing to 13 min.", "The learned potential PET-OMat, finite-difference Hessian to precondition DFT's relaxation, 3 runs: from 9 s (4 atoms) to 10 s (8 atoms) on 4 vCPUs (Intel Xeon), summing to 29 s.", "VASP, vdW-DF2 relaxation, 2 runs (spin-polarised, 4 steps): 2.0 min (4 atoms, 108 k-points) and 2.0 min (8 atoms, 60 k-points) on 16 vCPUs (AMD EPYC).", "VASP, vdW-DF2 relaxation (16 atoms, 24 k-points, spin-polarised, 4 steps): 4.5 min on 32 vCPUs (Intel Xeon).", "VASP, vdW-DF2 single point with band energies (16 atoms, 128 k-points, bands at 193 k-points, spin-polarised): 12 min on 32 vCPUs (AMD EPYC).", "Together these used 19 vCPU-hours."]}}